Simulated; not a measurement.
{"formula": "SrGeOS", "space_group": "Pbcm", "property": "spin–orbit splittings at the band edges", "method": {"name": "r²SCAN with spin–orbit coupling", "program": "dft", "known_error": "In our tests on 11 semiconductors with no atom heavier than tellurium, r²SCAN's split-off energies were typically 5% under the measured ones (in Carrier and Wei, arXiv:cond-mat/0403409), while its gaps are usually too narrow, and its spin splittings have had only one test against measurement (Sakano et al., arXiv:1205.3005)."}, "notes": ["The bands, and so the gap, were made self-consistent with spin–orbit coupling, with no atom moved.", "The crystal has an inversion, which with time reversal keeps every level twofold, so no band's spins are split.", "Coordinates of k are in the reciprocal axes of the conventional cell.", "The remaining notes are on the crystal's structure and ground state.", "The gap in r²SCAN is typically 20 to 30% too narrow, by our tests."], "values": {"r²SCAN_gap_without_the_coupling_eV": 2.53, "r²SCAN_gap_with_the_coupling_eV": 2.53, "valence_top_at": "zone-boundary point k = (0.5, 0.5, 0)", "conduction_bottom_at": "Γ", "valence_spin_splitting_meV": 0, "valence_spin_splitting_coefficient_α_eV_Å": 0, "conduction_spin_splitting_meV": 0, "conduction_spin_splitting_coefficient_α_eV_Å": 0}, "structure": {"cell": {"a": 8.048, "b": 7.515, "c": 5.763}, "sites": [["Sr", "4d", 0.1869, 0.0075, 0.25], ["Ge", "4d", 0.4031, 0.6171, 0.25], ["O", "4c", 0.6909, 0.25, 0], ["S", "4d", 0.1776, 0.4137, 0.25]], "relaxed_in": "r²SCAN", "starting_structure": "a calculated one from the Open Quantum Materials Database"}, "ground_state": {"method": "r²SCAN", "program": "dft", "energy_above_hull_meV_per_atom": 105, "magnetic_order": "none"}, "notes_on_the_results": {"notes": ["Without the coupling, neither edge is a threefold level that lies clear of the other bands, so no split-off energy is given."]}, "run_times": {"this_property": ["r²SCAN+SOC single point with band energies (16 atoms, 24 k-points, with a search for the band edges over many further k-points): 16 s on 16 vCPUs (AMD EPYC)."]}}